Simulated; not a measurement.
{"formula": "Sr3Te2Se", "space_group": "Immm", "property": "orbital make-up of the electronic states", "method": {"name": "r²SCAN+rVV10, with Löwdin's projections of the states", "program": "our DFT code", "known_error": "In our tests on 61 crystals, our DFT code and VASP agreed within 0.05 eV on a centre and 1 point on a share nine times in ten, but another choice of orbitals often changes a share by 10 to 60% of itself, and typically moves a centre by 0.1 eV, or by 0.3 for an early metal's d and 0.7 for a metal's p."}, "notes": ["Our DFT code projects the states on free atoms' orbitals, made orthogonal by Löwdin's method, and our own script averages over energy, so counts and shares are approximate.", "A shell's centre is the mean energy of the middle 80% of its filled states, over all its element's atoms, and its marks are the means around their 10% and 90% points. Its count includes its share of the bonds, so a formally empty shell has one too.", "Energies are from the valence-band top, and states are counted down to −17 eV. A shell may have gaps between its marks, so its centre is a mean and needn't be a level. Weight in a distant band can pull a mark far out, and the centre too.", "The shares of the highest filled and the lowest empty state are means over any states that are degenerate with them. Those within 0.3 eV can differ, since a flatter band nearby can outweigh that state.", "The rest of the states lies in shells that aren't named, such as most elements' outer s, or in no orbital, as between the atoms. Most metals' empty p shells aren't projected on, so their neighbours' counts and shares take in part of that weight.", "The empty d shell of Sr is projected on for the shares, and not for the counts.", "The d shell of Sr is wide enough to take in part of the neighbours' states, so its weight in the filled states can be too high.", "These states are calculated without spin–orbit coupling, which would split Se 4p and Te 5p.", "The remaining notes are on the crystal's structure and ground state.", "The gap in r²SCAN+rVV10 is typically 20 to 30% too narrow, by our tests.", "With spin–orbit coupling a gap in r²SCAN+rVV10 is usually too narrow, so it needn't be nearer the real one than the gap without."], "structure": {"cell": {"a": 4.601, "b": 6.546, "c": 13.867}, "sites": [["Sr", "2a", 0, 0, 0], ["Sr", "4i", 0, 0, 0.3438], ["Te", "4j", 0.5, 0, 0.1691], ["Se", "2d", 0.5, 0, 0.5]], "relaxed_in": "r²SCAN+rVV10", "starting_structure": "a calculated one from the Alexandria database"}, "values": {"filled_shells": {"Te 5s": {"electrons_per_atom": 1.8, "centre_eV": -9.73, "lower_mark_eV": -9.9, "upper_mark_eV": -9.6}, "Te 5p": {"electrons_per_atom": 5.4, "centre_eV": -1.29, "lower_mark_eV": -2.3, "upper_mark_eV": -0.6}, "Se 4p": {"electrons_per_atom": 5.4, "centre_eV": -1.58, "lower_mark_eV": -2.3, "upper_mark_eV": -1.0}}, "shares_within_0.3_eV_of_the_valence_band_top_percent": {"Te 5p": 77, "Se 4p": 16, "Sr 4d": 5, "the rest": 1}, "shares_within_0.3_eV_of_the_conduction_band_bottom_percent": {"Sr 4d": 95, "Te 5p": 2, "Se 4p": 1, "the rest": 3}, "shares_of_the_highest_filled_state_percent": {"Te 5p": 85, "Se 4p": 12, "Sr 4d": 1, "the rest": 1}, "shares_of_the_lowest_empty_state_percent": {"Sr 4d": 97, "the rest": 3}}, "ground_state": {"method": "r²SCAN+rVV10", "program": "our DFT code", "energy_above_hull_meV_per_atom": 20, "magnetic_order": "none"}, "run_times": {"this_property": ["Our DFT code, r²SCAN+rVV10 single point with density of states, 2 runs (6 atoms, 6×6×6 k-mesh, 13×13×13 k-mesh for the density of states): 25 to 28 s each on 16 vCPUs (AMD EPYC).", "Of these, the runs added for the analysis of the shells (methods run: r²SCAN+rVV10) used 7.5 vCPU-minutes.", "Of these, the runs added for the analysis of the band edges (methods run: r²SCAN+rVV10) used 6.7 vCPU-minutes.", "A calculation may also rest on runs that weren't added for it."]}}